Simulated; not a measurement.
{"formula": "SiP2S6", "space_group": "R3", "property": "electronic permittivity and Born charges", "method": {"name": "HSE06 perturbation theory, with the ions held, on the structure from r²SCAN+rVV10", "program": "dft", "known_error": "In our tests of HSE06 on 19 crystals without moments, the electronic permittivity was typically 2% from the measured one, and at worst 35% too low."}, "notes": ["The indices and the reflectance, at normal incidence, hold well below the gap and above the vibrations, and the polarisability is by Clausius and Mossotti's relation. A single permittivity is a mean over directions, and the single index and the reflectance follow from the mean electronic permittivity. The principal indices are listed lowest first, and the birefringence is their spread.", "Tensors have x along a and y in the plane of a and b, and a Born tensor is that of the atom at its site's listed position, with a row for each direction of the field. An element's sites are numbered in the structure's order.", "The structure's stability wasn't tested in HSE06.", "The remaining notes are on the crystal's structure and ground state.", "The gap in r²SCAN+rVV10 is typically 20 to 30% too narrow, by our tests."], "structure": {"cell": {"a": 5.808, "c": 18.972}, "sites": [["Si", "3a", 0, 0, 0], ["P", "3a", 0, 0, 0.276], ["P", "3a", 0, 0, 0.3897], ["S", "9b", 0.0093, 0.3102, 0.0811], ["S", "9b", 0.0088, 0.6999, 0.9186]], "relaxed_in": "r²SCAN+rVV10", "starting_structure": "a calculated one from the Alexandria database"}, "values": {"electronic_permittivity": 6.08, "refractive_index": 2.47, "principal_refractive_indices": [2.07, 2.642, 2.642], "birefringence": 0.573, "reflectance_below_the_gap": 0.179, "electronic_polarisability_Å3_per_formula_unit": 27.7, "electronic_permittivity_tensor": [[6.98, 0, 0], [0, 6.98, 0], [0, 0, 4.28]], "born_charges_e": [{"site": "Si", "mean": 3.65, "tensor": [[4.22, -0.01, 0], [0.01, 4.22, 0], [0, 0, 2.52]]}, {"site": "P1", "mean": 2.1, "tensor": [[2.75, 0.93, 0], [-0.93, 2.75, 0], [0, 0, 0.78]]}, {"site": "P2", "mean": 2.09, "tensor": [[2.78, -0.94, 0], [0.94, 2.78, 0], [0, 0, 0.7]]}, {"site": "S1", "mean": -1.31, "tensor": [[-1.16, 0.04, 0.19], [-0.02, -2.1, -0.32], [0.11, -0.19, -0.67]]}, {"site": "S2", "mean": -1.3, "tensor": [[-1.84, 0.36, 0.19], [0.41, -1.41, -0.35], [0.09, -0.22, -0.66]]}]}, "ground_state": {"method": "r²SCAN+rVV10", "program": "dft", "energy_above_hull_meV_per_atom": 41, "magnetic_order": "none"}, "run_times": {"this_property": ["HSE06 single point (9 atoms, 25 k-points): 7 s on 16 vCPUs (Intel Xeon).", "HSE06 DFPT permittivity and Born charges with their ground state (9 atoms, 25 k-points, further k-points of its own for the field's response): 99 s on 16 vCPUs (Intel Xeon).", "Together these used 28 vCPU-minutes."]}}